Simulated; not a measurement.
{"formula": "La2RhGa2", "space_group": "C2/m", "property": "orbital make-up of the electronic states", "method": {"name": "r²SCAN, with Löwdin's projections of the states", "program": "our DFT code", "known_error": "In our tests on 61 crystals, our DFT code and VASP agreed within 0.05 eV on a centre and 1 point on a share nine times in ten, but another choice of orbitals often changes a share by 10 to 60% of itself, and typically moves a centre by 0.1 eV, or by 0.3 for an early metal's d and 0.7 for a metal's p."}, "notes": ["Our DFT code projects the states on free atoms' orbitals, made orthogonal by Löwdin's method, and our own script averages over energy, so counts and shares are approximate.", "A shell's centre is the mean energy of the middle 80% of its filled states, over all its element's atoms, and its marks are the means around their 10% and 90% points. Its count includes its share of the bonds, so a formally empty shell has one too.", "Energies are from the Fermi level, and states are counted down to −12 eV, or −17 for La 5d, Ga 4s and Ga 4p. A shell may have gaps between its marks, so its centre is a mean and needn't be a level. Weight in a distant band can pull a mark far out, and the centre too.", "Densities of states are of both spins, and are converged to about 5%, except beside narrow peaks and in dips. Those at the Fermi level are averaged over about 0.1 eV, so beside a steep edge they take in its tail.", "The rest of the states lies in shells that aren't named, such as most elements' outer s, or in no orbital, as between the atoms. Most metals' empty p shells aren't projected on, so their neighbours' counts and shares take in part of that weight.", "The d shell of La is wide enough to take in part of the neighbours' states, so its weight in the filled states and at the Fermi level can be too high.", "The f shell of La is empty in the free atom, so its count is mixed in from other states, and its weight in the filled states and at the Fermi level depends much on the projection."], "values": {"filled_shells": {"La 5d": {"electrons_per_atom": 2.2, "centre_eV": -1.92, "lower_mark_eV": -5.9, "upper_mark_eV": -0.3}, "La 4f": {"electrons_per_atom": 0.2, "centre_eV": -1.4, "lower_mark_eV": -4.1, "upper_mark_eV": -0.2}, "Rh 4d": {"electrons_per_atom": 8.3, "centre_eV": -2.46, "lower_mark_eV": -3.8, "upper_mark_eV": -1.3}, "Ga 4s": {"electrons_per_atom": 1.1, "centre_eV": -6.39, "lower_mark_eV": -7.6, "upper_mark_eV": -3.3}, "Ga 4p": {"electrons_per_atom": 2.0, "centre_eV": -2.07, "lower_mark_eV": -4.8, "upper_mark_eV": -0.4}}, "states_at_the_fermi_level_per_eV_per_atom": 0.79, "mean_states_per_eV_per_atom_in_ranges_from_the_fermi_level": {"−1.5 to 0 eV": 0.75, "−0.3 to 0 eV": 0.67, "0 to 0.3 eV": 0.76, "0 to 1.5 eV": 0.81}, "shares_at_the_fermi_level_percent": {"La 5d": 48, "Ga 4p": 25, "Rh 4d": 12, "La 4f": 6, "Ga 4s": 2, "the rest": 7}, "states_at_the_fermi_level_per_eV_per_atom_of_its_element": {"La 5d": 0.94, "La 4f": 0.12, "Rh 4d": 0.48, "Ga 4s": 0.038, "Ga 4p": 0.5}}, "structure": {"cell": {"a": 10.837, "b": 4.594, "c": 10.594, "beta": 117.21}, "sites": [["La", "4i", 0.0812, 0, 0.3835], ["La", "4i", 0.3255, 0, 0.8223], ["Rh", "4i", 0.3459, 0, 0.1166], ["Ga", "4i", 0.091, 0, 0.9409], ["Ga", "4i", 0.3805, 0, 0.3812]], "relaxed_in": "r²SCAN", "starting_structure": "a calculated one from the Alexandria database"}, "ground_state": {"method": "r²SCAN", "program": "our DFT code", "energy_above_hull_meV_per_atom": 63, "magnetic_order": "none"}, "notes_on_the_results": {"notes": ["Within 1.5 eV of the Fermi level the density of states, per eV and atom and averaged over about 0.1 eV, is highest (1.00) at +0.70 eV. Within 1.5 eV of the Fermi level it is lowest (0.59) at −0.35 eV."]}, "run_times": {"this_property": ["Our DFT code, r²SCAN single point with density of states (10 atoms, 9×9×9 k-mesh, 16×16×16 k-mesh for the density of states): 2.2 min on 16 vCPUs (AMD EPYC)."]}}